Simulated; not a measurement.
{"material": "amorphous In₀.₈Hf₀.₂O₁.₆ on GaN", "family": "amorphous insulators on GaN and silicon carbide", "design": {"channel": "GaN", "host": "In", "guest": "Hf", "share": 0.2, "nitrogen": 0}, "what": "one cell of amorphous In₀.₈Hf₀.₂O₁.₆", "formula": "Hf9In36O72", "method": "Quenched from the melt with the learned potential PET-MAD, which also gave the vibrations, and relaxed with its cell in r²SCAN (our DFT code). The gap with vibrations is from one snapshot, so its difference from the gap at rest is noisy. A gap is at Γ. It passes over one filled level for every 20 anions, and up to as many empty ones that are spread over fewer than ten atoms. The optical permittivity is from r²SCAN in VASP.", "check_against_measurements": {"summary": "Barriers for holes were compared with 18 photoemission values from three groups, mostly of simple oxides on GaN. A change of insulator within one group's values was 0.63 eV off, against 1.03 eV for predicting no change, but among the metal oxides alone it was hardly better than predicting no change. Barriers for electrons failed the same check (1.6 eV off, no better than no change), and oxynitrides, the interface's own dipole and the other properties are unchecked.", "properties": {"barrier for holes": {"bar": "missed, with an error in a change of 0.63 eV, where 0.5 was allowed and predicting no change gives 1.03", "least_change_taken_as_resolved": "0.65 eV"}}, "failed": {"barrier for electrons": "an error in a change of 1.63 eV, against a bar of 0.50 and 1.60 for predicting no change"}}, "known_limit": "Against 12 measured cases on GaN and SiC, ten of this method's conduction edges were within about 0.8 eV, as often high as low. MgO's was about 3 eV too low, and that of an oxide of Al and Ti 1.5 eV too high. So a change in the barrier for electrons between insulators was no better than predicting none.", "caveats": ["By our own rule, a cell is partly crystallised if its cations' strongest Bragg peak is over half a perfect crystal's. Glassy ones have 0.15 to 0.4 of it, and some lie between.", "The hybrid's gaps of these glasses can miss those of real films by about 2 eV either way. Silica's is 9.9 eV against a measured 8.9 (Afanas'ev and Stesmans, 2000), and MgO's barriers on GaN are 2.3 eV for holes and 0.1 for electrons, against a measured 1.2 and 2.8 (Supardan and colleagues, 2019)."], "quench_ps": 13.8, "partly_crystallised": false, "density_g_cm3": 7.216, "optical_permittivity_zz": 4.307, "gap_ev": {"r2scan": 1.851, "hse06": 2.797, "dielectric_dependent_pbe0": 3.362, "dielectric_dependent_pbe0_with_vibrations": 3.208}, "cations": {"Hf": {"anions_around": 6.111, "median_bond_angstrom": 2.12}, "In": {"anions_around": 5.472, "median_bond_angstrom": 2.164}}, "largest_force_left_ev_angstrom": 0.041, "structure_from_learned_potential": {"lattice_angstrom": [[11.667, 0.0, 0.0], [0.0, 11.667, 0.0], [0.0, 0.0, 11.667]], "sites_fractional": [["O", 0.8887, 0.551, 0.9468], ["O", 0.6206, 0.9778, 0.341], ["O", 0.1556, 0.1544, 0.9342], ["O", 0.7155, 0.5579, 0.6657], ["O", 0.8021, 0.9539, 0.1797], ["O", 0.9957, 0.713, 0.7301], ["O", 0.8302, 0.5141, 0.2288], ["In", 0.1349, 0.8481, 0.7042], ["O", 0.3312, 0.9452, 0.3405], ["O", 0.5401, 0.7392, 0.7657], ["O", 0.0436, 0.2463, 0.6367], ["O", 0.8486, 0.8613, 0.4236], ["O", 0.9097, 0.1787, 0.9291], ["O", 0.92, 0.3651, 0.4265], ["In", 0.3518, 0.9302, 0.1663], ["O", 0.1004, 0.8679, 0.8853], ["In", 0.1553, 0.2575, 0.7733], ["In", 0.2564, 0.4745, 0.2745], ["O", 0.7621, 0.8036, 0.6291], ["In", 0.7336, 0.5412, 0.8467], ["O", 0.6835, 0.1409, 0.0844], ["In", 0.4967, 0.5061, 0.0796], ["In", 0.3485, 0.3606, 0.5535], ["In", 0.4546, 0.319, 0.8513], ["In", 0.9321, 0.3674, 0.9524], ["O", 0.267, 0.6492, 0.7365], ["In", 0.647, 0.8677, 0.2046], ["O", 0.6987, 0.0649, 0.8699], ["O", 0.0588, 0.8326, 0.3043], ["Hf", 0.4541, 0.6645, 0.306], ["In", 0.0875, 0.7236, 0.1669], ["In", 0.6046, 0.1286, 0.2494], ["O", 0.3002, 0.6814, 0.3821], ["O", 0.9391, 0.7483, 0.0788], ["In", 0.9379, 0.969, 0.2948], ["In", 0.6076, 0.408, 0.6367], ["Hf", 0.5417, 0.3718, 0.3438], ["O", 0.2398, 0.3471, 0.1352], ["O", 0.113, 0.4689, 0.3707], ["O", 0.512, 0.2981, 0.5291], ["In", 0.7758, 0.2079, 0.7747], ["O", 0.1507, 0.0313, 0.4517], ["Hf", 0.9079, 0.7671, 0.5552], ["O", 0.4788, 0.7956, 0.2056], ["O", 0.1544, 0.6385, 0.9344], ["Hf", 0.5309, 0.1289, 0.6235], ["O", 0.6676, 0.4584, 0.451], ["O", 0.0023, 0.9036, 0.5995], ["O", 0.1123, 0.5489, 0.1629], ["In", 0.5468, 0.0595, 0.9717], ["In", 0.9465, 0.7579, 0.9024], ["Hf", 0.7233, 0.593, 0.3484], ["Hf", 0.2998, 0.114, 0.3988], ["O", 0.4399, 0.2136, 0.3246], ["O", 0.3251, 0.2894, 0.7271], ["O", 0.5735, 0.5343, 0.2618], ["O", 0.2252, 0.4828, 0.5886], ["In", 0.7175, 0.9611, 0.4889], ["O", 0.7861, 0.3665, 0.8558], ["O", 0.9968, 0.3318, 0.1141], ["In", 0.8089, 0.6266, 0.0914], ["In", 0.2951, 0.0537, 0.8584], ["O", 0.3716, 0.4601, 0.9423], ["O", 0.2951, 0.8754, 0.7807], ["O", 0.3942, 0.0802, 0.5383], ["O", 0.4138, 0.697, 0.95], ["In", 0.2011, 0.4817, 0.0144], ["Hf", 0.8224, 0.0542, 0.0403], ["O", 0.6757, 0.128, 0.5305], ["O", 0.8985, 0.0906, 0.4294], ["O", 0.4263, 0.765, 0.5672], ["O", 0.2298, 0.2632, 0.4593], ["O", 0.4757, 0.0614, 0.1444], ["In", 0.8485, 0.4744, 0.5662], ["O", 0.2293, 0.8057, 0.1073], ["Hf", 0.307, 0.6366, 0.5556], ["O", 0.1469, 0.0575, 0.7326], ["In", 0.1061, 0.5646, 0.7606], ["O", 0.4129, 0.1879, 0.9611], ["O", 0.3649, 0.5787, 0.1759], ["In", 0.0118, 0.0439, 0.8532], ["O", 0.0038, 0.4852, 0.6419], ["O", 0.506, 0.3495, 0.1629], ["O", 0.6075, 0.9596, 0.6412], ["In", 0.0879, 0.3746, 0.518], ["O", 0.2432, 0.1176, 0.2081], ["In", 0.4232, 0.5864, 0.8028], ["O", 0.5598, 0.4654, 0.8148], ["O", 0.7248, 0.7131, 0.2216], ["In", 0.4483, 0.8856, 0.6921], ["O", 0.8767, 0.0665, 0.7095], ["In", 0.5975, 0.6859, 0.6], ["O", 0.3533, 0.94, 0.9847], ["O", 0.3936, 0.463, 0.3951], ["O", 0.6237, 0.9014, 0.0247], ["O", 0.9747, 0.0743, 0.1405], ["O", 0.774, 0.319, 0.6192], ["O", 0.5849, 0.2471, 0.7439], ["In", 0.5886, 0.7545, 0.9406], ["In", 0.1085, 0.1891, 0.1129], ["In", 0.7568, 0.9232, 0.7716], ["In", 0.0206, 0.0798, 0.5695], ["O", 0.8805, 0.9354, 0.9149], ["Hf", 0.2628, 0.7847, 0.9389], ["O", 0.1016, 0.4057, 0.8717], ["O", 0.8551, 0.6246, 0.465], ["In", 0.1983, 0.8563, 0.4117], ["O", 0.4568, 0.0484, 0.7778], ["O", 0.6826, 0.2676, 0.3206], ["O", 0.4593, 0.541, 0.6195], ["In", 0.7959, 0.2372, 0.4539], ["In", 0.3783, 0.2241, 0.1417], ["O", 0.641, 0.5903, 0.0087], ["O", 0.7609, 0.7409, 0.8668], ["In", 0.9815, 0.4345, 0.2596], ["O", 0.1733, 0.7537, 0.5546], ["O", 0.5963, 0.6949, 0.4209]]}, "structure_after_r2scan": {"lattice_angstrom": [[11.61, -0.104, -0.21], [-0.104, 11.782, 0.092], [-0.21, 0.092, 11.6]], "sites_fractional": [["O", 0.8908, 0.5536, 0.9491], ["O", 0.6225, 0.9783, 0.3411], ["O", 0.1568, 0.1556, 0.9281], ["O", 0.719, 0.5593, 0.6659], ["O", 0.8037, 0.9538, 0.1809], ["O", 0.9901, 0.7134, 0.7286], ["O", 0.8257, 0.516, 0.2304], ["In", 0.1352, 0.8493, 0.7041], ["O", 0.3318, 0.9501, 0.345], ["O", 0.5419, 0.7358, 0.767], ["O", 0.0532, 0.2431, 0.6365], ["O", 0.8441, 0.8603, 0.4195], ["O", 0.9141, 0.1808, 0.9285], ["O", 0.9183, 0.3654, 0.4303], ["In", 0.3524, 0.9343, 0.1705], ["O", 0.1031, 0.8657, 0.8857], ["In", 0.1555, 0.2732, 0.7816], ["In", 0.2505, 0.4617, 0.2763], ["O", 0.7578, 0.807, 0.6255], ["In", 0.7334, 0.5424, 0.8483], ["O", 0.6883, 0.1409, 0.083], ["In", 0.4979, 0.506, 0.0789], ["In", 0.3498, 0.3596, 0.5485], ["In", 0.4579, 0.3201, 0.8507], ["In", 0.9314, 0.3713, 0.9583], ["O", 0.2637, 0.6398, 0.7333], ["In", 0.6473, 0.8672, 0.2086], ["O", 0.7017, 0.0643, 0.8718], ["O", 0.0573, 0.8274, 0.3067], ["Hf", 0.4479, 0.6585, 0.301], ["In", 0.0927, 0.7175, 0.1752], ["In", 0.6117, 0.1285, 0.2471], ["O", 0.2985, 0.6775, 0.3793], ["O", 0.944, 0.7482, 0.0813], ["In", 0.9433, 0.9687, 0.2996], ["In", 0.6096, 0.4094, 0.6373], ["Hf", 0.542, 0.3685, 0.3411], ["O", 0.2366, 0.3421, 0.1322], ["O", 0.1081, 0.4729, 0.3703], ["O", 0.5126, 0.2983, 0.5293], ["In", 0.7778, 0.209, 0.7794], ["O", 0.1406, 0.0336, 0.438], ["Hf", 0.9029, 0.7686, 0.5553], ["O", 0.4755, 0.7947, 0.208], ["O", 0.157, 0.642, 0.9356], ["Hf", 0.5303, 0.1287, 0.6251], ["O", 0.669, 0.4567, 0.4503], ["O", 0.0005, 0.9041, 0.5956], ["O", 0.1078, 0.544, 0.1595], ["In", 0.5476, 0.0599, 0.9697], ["In", 0.9481, 0.7618, 0.9042], ["Hf", 0.7214, 0.594, 0.3475], ["Hf", 0.2969, 0.1186, 0.3931], ["O", 0.4383, 0.2134, 0.3226], ["O", 0.3232, 0.2935, 0.726], ["O", 0.571, 0.5333, 0.257], ["O", 0.2305, 0.4807, 0.5752], ["In", 0.7247, 0.968, 0.4908], ["O", 0.7831, 0.368, 0.8596], ["O", 0.9866, 0.3238, 0.1226], ["In", 0.8112, 0.6302, 0.0923], ["In", 0.2946, 0.0535, 0.8524], ["O", 0.3733, 0.4582, 0.9394], ["O", 0.2995, 0.8688, 0.7826], ["O", 0.3872, 0.0864, 0.5405], ["O", 0.4151, 0.6959, 0.9513], ["In", 0.2118, 0.4907, 0.0203], ["Hf", 0.8244, 0.0529, 0.0402], ["O", 0.6715, 0.1293, 0.5303], ["O", 0.8902, 0.0885, 0.434], ["O", 0.4262, 0.7668, 0.5668], ["O", 0.2262, 0.2666, 0.4467], ["O", 0.4784, 0.0631, 0.1427], ["In", 0.8507, 0.4749, 0.5696], ["O", 0.2325, 0.8038, 0.1136], ["Hf", 0.3031, 0.638, 0.5558], ["O", 0.1468, 0.0444, 0.7286], ["In", 0.0992, 0.5699, 0.7697], ["O", 0.4126, 0.1873, 0.9562], ["O", 0.3558, 0.5685, 0.1675], ["In", 0.0129, 0.0463, 0.8503], ["O", 0.0098, 0.4775, 0.648], ["O", 0.5077, 0.3473, 0.1586], ["O", 0.6076, 0.9624, 0.6445], ["In", 0.0884, 0.3746, 0.5176], ["O", 0.2449, 0.1147, 0.2021], ["In", 0.4234, 0.5866, 0.8026], ["O", 0.5603, 0.4663, 0.8128], ["O", 0.723, 0.713, 0.2191], ["In", 0.4507, 0.8829, 0.6952], ["O", 0.8761, 0.0675, 0.7087], ["In", 0.5957, 0.6869, 0.5989], ["O", 0.349, 0.9439, 0.9868], ["O", 0.3964, 0.4575, 0.3871], ["O", 0.6221, 0.9023, 0.0254], ["O", 0.9782, 0.0726, 0.1429], ["O", 0.776, 0.32, 0.6241], ["O", 0.5846, 0.2469, 0.7454], ["In", 0.5915, 0.7547, 0.9432], ["In", 0.107, 0.1912, 0.1094], ["In", 0.7559, 0.9251, 0.7721], ["In", 0.025, 0.0793, 0.5693], ["O", 0.885, 0.9374, 0.917], ["Hf", 0.2657, 0.7872, 0.9449], ["O", 0.1008, 0.4102, 0.8814], ["O", 0.8564, 0.6242, 0.4673], ["In", 0.1993, 0.8597, 0.4129], ["O", 0.4584, 0.046, 0.7795], ["O", 0.684, 0.2688, 0.3205], ["O", 0.4601, 0.545, 0.6158], ["In", 0.7952, 0.238, 0.4606], ["In", 0.3789, 0.2221, 0.1356], ["O", 0.6424, 0.5899, 0.007], ["O", 0.762, 0.7443, 0.8687], ["In", 0.9742, 0.4318, 0.26], ["O", 0.1735, 0.7567, 0.5551], ["O", 0.592, 0.6884, 0.4175]]}, "run_times": ["r²SCAN and HSE06 on the channel's crystal in our DFT code (4 atoms): 11 s on 16 vCPUs (Intel Xeon).", "melt, quench and vibrations of the glass with PET-MAD, 6 runs (117 atoms): 931 to 2,139 s each on 4 vCPUs (AMD EPYC, Intel Xeon).", "r²SCAN relaxation of the glass in our DFT code, 6 runs (117 atoms): 132 to 347 s each on 16 vCPUs (AMD EPYC, Intel Xeon).", "levels of the glass in our DFT code, once with HSE06 and twice with dielectric-dependent PBE0, 6 runs (117 atoms): 385 to 1,039 s each on 16 vCPUs (AMD EPYC, Intel Xeon).", "melt and quench of the insulator on the channel with PET-MAD, 10 runs (294 atoms): 788 to 3,379 s each on 16 vCPUs (AMD EPYC, Intel Xeon).", "r²SCAN relaxation of the stack in our DFT code, 10 runs (384 atoms): 342 to 1,810 s each on 16 vCPUs (AMD EPYC, Intel Xeon)."]}